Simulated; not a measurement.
{"formula": "Ag8SiS6", "space_group": "Pna2_1", "property": "orbital make-up of the electronic states", "method": {"name": "r²SCAN, with Löwdin's projections of the states", "program": "our DFT code", "known_error": "In our tests on 61 crystals, our DFT code and VASP agreed within 0.05 eV on a centre and 1 point on a share nine times in ten, but another choice of orbitals often changes a share by 10 to 60% of itself, and typically moves a centre by 0.1 eV, or by 0.3 for an early metal's d and 0.7 for a metal's p."}, "notes": ["Our DFT code projects the states on free atoms' orbitals, made orthogonal by Löwdin's method, and our own script averages over energy, so counts and shares are approximate.", "A shell's centre is the mean energy of the middle 80% of its filled states, over all its element's atoms, and its marks are the means around their 10% and 90% points. Its count includes its share of the bonds, so a formally empty shell has one too.", "Energies are from the valence-band top, and states are counted down to −12 eV, or −17 for Si 3p and S 3p. A shell may have gaps between its marks, so its centre is a mean and needn't be a level. Weight in a distant band can pull a mark far out, and the centre too.", "The shares of the highest filled and the lowest empty state are means over any states that are degenerate with them. Those within 0.3 eV can differ, since a flatter band nearby can outweigh that state.", "The remaining notes are on the crystal's structure and ground state.", "r²SCAN puts Cu's and Ag's filled d levels too high, so such a compound's gap is typically 0.6 to 1.1 eV too narrow, and can close."], "caution": "Some of these results are doubtful; see the notes after them.", "structure": {"cell": {"a": 15.084, "b": 7.463, "c": 10.571}, "sites": [["Ag", "4a", 0.0125, 0.0155, 0], ["Ag", "4a", 0.0611, 0.2333, 0.2249], ["Ag", "4a", 0.0684, 0.5717, 0.9063], ["Ag", "4a", 0.0888, 0.607, 0.5813], ["Ag", "4a", 0.1325, 0.2682, 0.7569], ["Ag", "4a", 0.2243, 1.0028, 0.9708], ["Ag", "4a", 0.2308, 0.8765, 0.5767], ["Ag", "4a", 0.2404, 0.6299, 0.7915], ["Si", "4a", 0.1233, 0.732, 0.2378], ["S", "4a", 0.0075, 0.7275, 0.1214], ["S", "4a", 0.1137, 0.8259, 0.7559], ["S", "4a", 0.1214, 0.502, 0.3589], ["S", "4a", 0.1204, 0.269, -0.0058], ["S", "4a", 0.1275, 0.9642, 0.3579], ["S", "4a", 0.236, 0.728, 0.1166]], "relaxed_in": "r²SCAN", "starting_structure": "a measured one from the Crystallography Open Database"}, "values": {"filled_shells": {"Ag 4d": {"electrons_per_atom": 9.8, "centre_eV": -3.41, "lower_mark_eV": -4.8, "upper_mark_eV": -1.8}, "Si 3p": {"electrons_per_atom": 2.2, "centre_eV": null, "lower_mark_eV": null, "upper_mark_eV": -2.4}, "S 3p": {"electrons_per_atom": 4.9, "centre_eV": -3.19, "lower_mark_eV": -5.7, "upper_mark_eV": -0.5}}, "shares_within_0.3_eV_of_the_valence_band_top_percent": {"S 3p": 58, "Ag 4d": 35, "the rest": 6}, "shares_within_0.3_eV_of_the_conduction_band_bottom_percent": {"S 3p": 21, "Ag 4d": 13, "the rest": 66}, "shares_of_the_highest_filled_state_percent": {"S 3p": 61, "Ag 4d": 34, "the rest": 4}, "shares_of_the_lowest_empty_state_percent": {"S 3p": 15, "Ag 4d": 14, "the rest": 71}}, "ground_state": {"method": "r²SCAN", "program": "our DFT code", "energy_above_hull_meV_per_atom": 0, "magnetic_order": "none"}, "notes_on_the_results": {"notes": ["Part of Si 3p lies far down, among the s bands, which pull its lower mark down to −13.3 eV, and can pull its centre too, which comes out at −7.36 eV, so neither is given as a value.", "The rest of the states lies in shells that aren't named, such as most elements' outer s, or in no orbital, as between the atoms. At the conduction-band bottom it is so large that the named shells are a poor description. Most metals' empty p shells aren't projected on, so their neighbours' counts and shares take in part of that weight.", "The remaining notes are on the crystal's structure and ground state.", "The crystal's relaxation moved far from the starting structure."]}, "run_times": {"this_property": ["Our DFT code, r²SCAN single point with density of states (60 atoms, 36 k-points, 192-point k-mesh for the density of states): 30 min on 16 vCPUs (Intel Xeon)."]}}